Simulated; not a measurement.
{"formula": "MgPd2Al9", "space_group": "I4_1/amd", "property": "optical response and colour of a metal", "method": {"name": "r²SCAN", "program": "dft", "known_error": "In our tests on 21 metals, its reflectance near 633 nm missed the measured one by 4 percentage points in the median, but by 19 to 28 in copper, TiN and AuAl₂, and in an earlier test by 38 in VN."}, "notes": ["The spectrum is that of independent particles, without local fields or spin–orbit coupling. The free electrons' damping isn't calculated, but taken as 0.1 eV. The transitions between bands are smeared by 0.1 eV, and their lifetimes, which would smooth peaks and dips, are left out.", "A reflectance is a flat surface's at normal incidence, and the colour is that of its mirror reflection in daylight. They and ε are means over polarisations. The film is free-standing and has that mean ε, and the sunlight is AM1.5G. The sphere is far smaller than the wavelength, and a value for a range is a mean over photon energy.", "The lowest plasmon is taken as the first energy at which ε₁ rises through zero with an ε₂ under 2, or under 5 if that zero is sharp. The strongest peak of energy loss can lie far higher. Over 8 eV ε₁ often grazes zero, so the plasmon can be many eV wide, and another zero could have counted. Its energy hasn't been tested against measurement."], "values": {"unscreened_plasma_energy_of_free_electrons_eV": 3.86, "least_unscreened_plasma_energy_over_polarisations_eV": 3.53, "polarisation_of_plasmon_and_onset": "across c", "lowest_plasmon_eV": 15.92, "interband_onset_eV": null, "reflectance_percent": {"450 nm": 71, "550 nm": 73, "633 nm": 73, "650 nm": 73}, "permittivity_at_633_nm": {"ε1": -19, "ε2": 32}, "interband_ε2": {"0.5 eV": 140, "0.75 eV": 114, "1 eV": 74, "1.25 eV": 59, "1.5 eV": 46, "2 eV": 31, "3 eV": 15, "5 eV": 4.9}, "plasmonic_quality_−ε1/ε2_at_633_nm": 0.58, "colour_CIELAB": {"L*": 88, "a*": -1, "b*": 1, "C*": 2}, "sunlight_absorbed_by_an_opaque_piece_percent": 26, "daylight_through_a_10_nm_film_percent": 13, "width_of_hyperbolic_range_eV": 0.0, "absorption_of_a_small_sphere_in_water_um2_per_um3": {"400 to 700 nm": 9.2, "700 to 1350 nm": 2.5}, "mean_interband_ε2_from_800_to_2500_nm": 83}, "structure": {"origin_choice": 2, "cell": {"a": 10.973, "c": 6.687}, "sites": [["Mg", "4a", 0, 0.75, 0.125], ["Pd", "8d", 0, 0, 0.5], ["Al", "4b", 0, 0.25, 0.375], ["Al", "32i", 0.1211, 0.0568, 0.1751]], "relaxed_in": "r²SCAN", "starting_structure": "a guess, made by putting other elements into a known structure and scaling its cell"}, "ground_state": {"method": "r²SCAN", "program": "dft", "energy_above_hull_meV_per_atom": 85, "magnetic_order": "none"}, "notes_on_the_results": {"notes": ["The free electrons' plasma energy is 3.86 eV (4.0 across c and 3.5 along c). The plasmon is given for light polarised across c, where the crystal conducts best. With the transitions between bands, the lowest plasmon lies at 15.92 eV, where that polarisation's ε₁ rises through zero and ε₂, with the free electrons' part, is 0.34.", "For light polarised across c, the ε₂ of the transitions between bands is already over 1 at 0.3 eV, the lowest energy that is looked at, so no onset is given. A clear window, in which it stays under 1 just above the plasmon, is looked for only where the plasmon lies under 5 eV.", "At 633 nm, depending on the polarisation, it reflects 74% across c and 69% along c, a contrast of 5 points.", "The absorption of a small sphere of it in water has no strong, clear peak between 0.5 and 5 eV, but rises to 94 μm² per μm³ by 5 eV. The sphere's plasmon needs ε₁ near −3.5 and a small ε₂.", "From 0.35 eV to 0.73 eV, ε₁ is negative for one polarisation and positive for another. But to count as hyperbolic it has to be larger in size than ε₂ in both, and no such range is 0.05 eV wide. Within that stretch it comes nearest at 0.62 eV, where ε is −35 + 134i across c and 38 + 144i along c."]}, "run_times": {"this_property": ["r²SCAN single point with independent-particle optics (24 atoms, 160 k-points, 80-point k-mesh for the optics, 213 bands, k·p interpolation between the k-points): 49 s on 16 vCPUs (AMD EPYC)."]}}